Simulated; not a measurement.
{"formula": "Ag2HgGeSe4", "space_group": "I-42m", "property": "optical response and colour of a metal", "method": {"name": "r²SCAN+rVV10", "program": "dft", "known_error": "In our tests on 21 metals, its reflectance near 633 nm missed the measured one by 4 percentage points in the median, but by 19 to 28 in copper, TiN and AuAl₂, and in an earlier test by 38 in VN."}, "notes": ["The spectrum is that of independent particles, without local fields or spin–orbit coupling. The free electrons' damping isn't calculated, but taken as 0.1 eV. The transitions between bands are smeared by 0.1 eV, and their lifetimes, which would smooth peaks and dips, are left out.", "A reflectance is a flat surface's at normal incidence, and the colour is that of its mirror reflection in daylight. They and ε are means over polarisations. The film is free-standing and has that mean ε, and the sunlight is AM1.5G. The sphere is far smaller than the wavelength, and a value for a range is a mean over photon energy. The dip is the lowest clear local minimum from 390 to 750 nm, and its place is only rough.", "r²SCAN+rVV10 puts the filled d bands of Ag too high, so any transitions from them begin too low, in a true metal by some tenths of an eV.", "The remaining notes are on the crystal's structure and ground state.", "r²SCAN+rVV10 puts Cu's and Ag's filled d levels too high, so such a compound's gap is typically 0.6 to 1.1 eV too narrow, and can close."], "caution": "Some of these results are doubtful; see the notes after them.", "structure": {"cell": {"a": 5.889, "c": 12.052}, "sites": [["Ag", "4d", 0, 0.5, 0.25], ["Hg", "2a", 0, 0, 0], ["Ge", "2b", 0, 0, 0.5], ["Se", "8i", 0.2273, 0.2273, 0.38]], "relaxed_in": "r²SCAN+rVV10", "starting_structure": "a calculated one, made by putting other elements into a structure from the Materials Project or the Crystallography Open Database and relaxing it with the learned potential PET-OMat"}, "values": {"unscreened_plasma_energy_of_free_electrons_eV": null, "polarisation_of_plasmon_and_onset": "none, as they are those of the mean ε", "lowest_plasmon_eV": null, "interband_onset_eV": null, "reflectance_percent": {"450 nm": 24, "550 nm": 30, "633 nm": 29, "650 nm": 30}, "permittivity_at_633_nm": {"ε1": 7.9, "ε2": 5.9}, "dip_in_reflectance": {"wavelength_nm": 470, "reflectance_percent": 24}, "interband_ε2": {"0.5 eV": 3.0, "0.75 eV": 2.9, "1 eV": 3.0, "1.25 eV": 3.6, "1.5 eV": 5.4, "2 eV": 5.7, "3 eV": 4.9, "5 eV": 6.7}, "colour_CIELAB": {"L*": 60, "a*": -1, "b*": 6, "C*": 6}, "sunlight_absorbed_by_an_opaque_piece_percent": 71, "daylight_through_a_10_nm_film_percent": 54, "width_of_hyperbolic_range_eV": 0.0, "absorption_of_a_small_sphere_in_water_um2_per_um3": {"400 to 700 nm": 9.3, "700 to 1350 nm": 3.1}, "mean_interband_ε2_from_800_to_2500_nm": 3.5}, "ground_state": {"method": "r²SCAN+rVV10", "program": "dft", "energy_above_hull_meV_per_atom": 23, "magnetic_order": "none"}, "notes_on_the_results": {"notes": ["In this method it is a semimetal, whose few free carriers depend on how the Fermi level is smeared. Their plasma energy comes out about 0.1 eV (0.2 across c and 0.1 along c), which is too rough to count as a value, and the plasmon gets none either.", "Up to 8 eV, the mean ε₂ of the transitions between bands has local peaks of 6.2 at 1.8 eV, 8.4 at 3.9 eV, 7.8 at 4.7 eV and 7.3 at 6.3 eV. It is already over 1 at 0.3 eV, the lowest energy that is looked at, so no onset is given.", "At 633 nm, depending on the polarisation, it reflects 26% across c and 35% along c, a contrast of 8 points by the unrounded values.", "Between 0.5 and 5 eV, a small sphere of it in water absorbs with its most prominent peak at 2.48 eV, where its cross-section for each volume is 12 μm² per μm³ and ε is 4.5 + 5.4i for the polarisation that absorbs most. By 5 eV that cross-section has risen further, to 46. The sphere's plasmon needs ε₁ near −3.5 and a small ε₂.", "From 6.79 eV to 6.95 eV, ε₁ is negative for one polarisation and positive for another, and that is the widest of several such stretches. But to count as hyperbolic it has to be larger in size than ε₂ in both, and no such range is 0.05 eV wide. Within that stretch it comes nearest at 6.88 eV, where ε is −0.54 + 6.5i across c and 1.9 + 6.1i along c."]}, "run_times": {"this_property": ["r²SCAN+rVV10 single point with independent-particle optics (8 atoms, 288 k-points, 58 empty bands): 20 min on 4 vCPUs (AMD EPYC)."]}}